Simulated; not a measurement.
{"material": "amorphous Al₀.₇Tm₀.₃O₁.₅ on monolayer WSe₂", "family": "amorphous insulators on monolayer channels", "design": {"channel": "WSe2", "host": "Al", "guest": "Tm", "share": 0.3, "nitrogen": 0}, "what": "one periodic stack of amorphous Al₀.₇Tm₀.₃O₁.₅ and monolayer WSe₂, with two interfaces", "formula": "Al38Tm16W12H8O85Se24", "method": "A stack is periodic, with one perfect trigonal prismatic sheet of 12 formula units between the two faces of a film of the insulator. The film was melted and quenched alone by the learned potential PET-MAD, with every mass set to 25 u, and four hydrogens on each face, which extra anions balance (two H₂O in an oxide). Restraints kept it within 21 Å, the anions apart, and each hydrogen on an anion near its face. That potential, with D3's dispersion, laid the sheet on the film and set the stack's height. Then r²SCAN+rVV10 relaxed its atoms for up to about eight steps at Γ, and r²SCAN at one other k-point lined up the sheet and the film's middle by the potentials at their atoms. The insulator's edges are medians over 6 cells of the glass alone, which PET-MAD quenched and r²SCAN relaxed. They are from PBE0 with 1/ε∞ of exact exchange, in one snapshot of PET-MAD's zero-point and 300 K vibrations. The sheet is cut from the 2H crystal, as r²SCAN+rVV10 relaxes that. Its edges are the free sheet's in HSE06, each moved as spin–orbit coupling moves r²SCAN's. The code is our DFT code, but for the crystal, the spin–orbit shifts and the glass's ε∞, which are VASP's.", "check_against_measurements": {"summary": "This method failed its check, against 20 barriers for holes by photoemission on MoS₂ and WS₂ of one or more layers. A change of insulator was 1.31 eV off (root mean square), where 0.5 was allowed and predicting no change gives 1.28. The values were 1.0 eV off, and the worst, one each of TiO₂ and ZnO, 2.5 eV. Three changes of channel on silica were 0.95 eV off, against 0.57. Six conduction edges by internal photoemission were from 0.4 eV too low to 1.4 eV too high. These figures are from before hydrogen was tethered to the anions in the melt. The channel's gap, which the barrier for electrons subtracts, is unchecked, as are the density, the permittivity and the bonds.", "properties": {}}, "known_limit": "Where our DFT code holds a lanthanide's 4f shell in the core, it uses pslibrary's PAW files with an added f projector. That projector was set by agreement with VASP, so a repeat in VASP isn't wholly independent.", "caveats": ["The barriers rest on the dipoles of the film's faces, which the potential and the assumed amount of hydrogen set, and the standard errors leave that out. The potential feels no long-range field, and nothing keeps a film unpolarised. So a stack's barriers are for the film's middle, between faces whose own can differ by 2 eV. An insulator that is grown on a sheet may meet it quite differently, and its screening of the sheet's gap isn't included.", "A stack has a gap if r²SCAN gives it over 0.3 eV at its one k-point. The others are averaged in, and the mean is unsound if they are the majority.", "The learned potential treated Tm as Lu. DFT has Tm with its 4f shell in the core, so the edges leave out any 4f levels.", "By our own rule, a cell is partly crystallised if its cations' strongest Bragg peak is over half a perfect crystal's. Glassy ones have 0.15 to 0.4 of it, and some lie between.", "The hybrid's gaps of these glasses can miss those of real films by about 2 eV either way. Silica's is 9.9 eV against a measured 8.9 (Afanas'ev and Stesmans, 2000).", "The quick quench leaves defects in some films, such as molecules of water, or silicon with under four anions."], "this_stack": {"electron_barrier_ev": 2.023, "hole_barrier_ev": 2.766, "r2scan_gap_at_one_k_point_ev": 2.272}, "mean_of_all_stacks": {"electron_barrier_ev": 1.728, "hole_barrier_ev": 3.062, "percent_with_a_gap": 100.0}, "partly_crystallised": false, "strongest_bragg_peak_of_the_cations": 0.211, "closest_pair_across_without_hydrogen": {"atoms": "Se–O", "angstrom": 3.03}, "hydrogens_on_no_anion": 0, "oxygens_with_two_or_more_hydrogens": 0, "quench_ps": 15.0, "structure_from_learned_potential": {"lattice_angstrom": [[11.424, 0.0, 0.0], [-5.712, 9.894, 0.0], [0.0, 0.0, 25.406]], "sites_fractional": [["W", 0.1823, 0.6988, 0.0643], ["Se", 0.8501, 0.3664, 0.9997], ["Se", 0.8508, 0.3671, 0.1311], ["W", 0.3498, 0.0334, 0.0647], ["Se", 0.0155, 0.7, 0.9996], ["Se", 0.0169, 0.6993, 0.1304], ["W", 0.1823, 0.1993, 0.0648], ["Se", 0.8508, 0.8685, 0.0006], ["Se", 0.8495, 0.8658, 0.1308], ["W", 0.3493, 0.5336, 0.0639], ["Se", 0.016, 0.1996, 0.9996], ["Se", 0.0179, 0.201, 0.1312], ["W", 0.5168, 0.8668, 0.0639], ["Se", 0.182, 0.5324, 0.9989], ["Se", 0.184, 0.5335, 0.1302], ["W", 0.5166, 0.3664, 0.0646], ["Se", 0.1829, 0.0326, 0.9995], ["Se", 0.184, 0.0337, 0.1304], ["W", 0.6837, 0.7001, 0.0645], ["Se", 0.3499, 0.3659, 0.9991], ["Se", 0.3491, 0.3675, 0.129], ["W", 0.8515, 0.0346, 0.0661], ["Se", 0.5176, 0.7005, 0.9985], ["Se", 0.5165, 0.7, 0.1285], ["W", 0.6844, 0.2013, 0.0656], ["Se", 0.3499, 0.8666, 0.9989], ["Se", 0.3492, 0.8655, 0.129], ["W", 0.8501, 0.5326, 0.0651], ["Se", 0.5175, 0.1997, 0.9996], ["Se", 0.5159, 0.1999, 0.1302], ["W", 0.0168, 0.8668, 0.0654], ["Se", 0.6836, 0.5326, 0.9997], ["Se", 0.6826, 0.5332, 0.1301], ["W", 0.0163, 0.3663, 0.0652], ["Se", 0.6861, 0.0357, 0.0007], ["Se", 0.6819, 0.0323, 0.1306], ["O", 0.7569, 0.6911, 0.7217], ["O", 0.7657, 0.3685, 0.6037], ["Al", 0.6285, 0.0131, 0.6967], ["Al", 0.0829, 0.148, 0.8333], ["O", 0.5395, 0.9101, 0.6437], ["Al", 0.3245, 0.0969, 0.281], ["O", 0.808, 0.118, 0.5119], ["Tm", 0.5061, 0.4816, 0.4913], ["O", 0.3662, 0.0288, 0.6562], ["O", 0.9561, 0.7734, 0.8078], ["Tm", 0.5815, 0.019, 0.5077], ["Al", 0.8396, 0.9681, 0.6522], ["Al", 0.8552, 0.8234, 0.8447], ["O", 0.149, 0.958, 0.584], ["Al", 0.1377, 0.2057, 0.3325], ["Tm", 0.5321, 0.7461, 0.6012], ["O", 0.7155, 0.1886, 0.6849], ["O", 0.2075, 0.486, 0.623], ["O", 0.2604, 0.9104, 0.7622], ["O", 0.9217, 0.2734, 0.7548], ["O", 0.4689, 0.4363, 0.3291], ["Tm", 0.8483, 0.2114, 0.3278], ["O", 0.5249, 0.7146, 0.3278], ["O", 0.954, 0.3265, 0.5785], ["O", 0.9766, 0.066, 0.355], ["Al", 0.4163, 0.2923, 0.371], ["O", 0.3658, 0.2432, 0.5128], ["Al", 0.7945, 0.2307, 0.6188], ["O", 0.9606, 0.5438, 0.5373], ["O", 0.9544, 0.3455, 0.2674], ["O", 0.7614, 0.2568, 0.3919], ["O", 0.728, 0.7996, 0.6295], ["Al", 0.6161, 0.9104, 0.8278], ["Al", 0.9571, 0.1766, 0.5609], ["Al", 0.8343, 0.5959, 0.5376], ["O", 0.5618, 0.9077, 0.8908], ["O", 0.159, 0.7094, 0.6126], ["O", 0.0395, 0.8922, 0.3962], ["Al", 0.4816, 0.9616, 0.2791], ["O", 0.6443, 0.0776, 0.303], ["O", 0.5356, 0.5038, 0.77], ["O", 0.2458, 0.5864, 0.2816], ["O", 0.2895, 0.4075, 0.4907], ["Al", 0.4657, 0.2114, 0.4726], ["O", 0.8559, 0.7786, 0.3246], ["Tm", 0.8283, 0.3734, 0.4641], ["O", 0.0623, 0.2012, 0.4581], ["O", 0.4262, 0.1647, 0.3377], ["O", 0.3376, 0.3543, 0.6681], ["O", 0.2458, 0.11, 0.7153], ["O", 0.0144, 0.7122, 0.7156], ["O", 0.4434, 0.5397, 0.568], ["O", 0.9837, 0.0601, 0.7784], ["O", 0.4467, 0.5496, 0.2346], ["Tm", 0.5801, 0.7015, 0.749], ["Al", 0.3818, 0.0643, 0.7271], ["O", 0.6823, 0.4513, 0.6835], ["Al", 0.4717, 0.0045, 0.6154], ["O", 0.8446, 0.9216, 0.4474], ["Al", 0.8421, 0.7515, 0.661], ["Al", 0.4347, 0.6699, 0.2695], ["O", 0.7145, 0.0775, 0.8008], ["O", 0.4964, 0.9939, 0.7359], ["Al", 0.6138, 0.2949, 0.5695], ["Al", 0.0117, 0.0417, 0.4289], ["Tm", 0.8222, 0.7232, 0.43], ["Al", 0.0061, 0.9327, 0.3333], ["O", 0.9293, 0.0008, 0.5525], ["O", 0.475, 0.7928, 0.7884], ["Tm", 0.2079, 0.9011, 0.4397], ["O", 0.212, 0.321, 0.2759], ["O", 0.6224, 0.855, 0.5298], ["Al", 0.1171, 0.4069, 0.2867], ["O", 0.5128, 0.3423, 0.4274], ["Al", 0.2924, 0.4876, 0.6813], ["Al", 0.0228, 0.9197, 0.5357], ["O", 0.1312, 0.7891, 0.5091], ["Tm", 0.4143, 0.771, 0.3972], ["O", 0.3992, 0.8935, 0.3397], ["O", 0.221, 0.4256, 0.7445], ["O", 0.4086, 0.0559, 0.4446], ["Al", 0.0657, 0.51, 0.5907], ["O", 0.8548, 0.645, 0.6144], ["O", 0.6214, 0.1331, 0.5869], ["Al", 0.7906, 0.9528, 0.5077], ["O", 0.2694, 0.6938, 0.7099], ["O", 0.719, 0.8339, 0.8155], ["Tm", 0.3513, 0.3043, 0.7593], ["O", 0.4729, 0.8254, 0.239], ["O", 0.9627, 0.925, 0.6726], ["Tm", 0.5552, 0.0927, 0.3787], ["O", 0.8807, 0.763, 0.5158], ["Tm", 0.2696, 0.1485, 0.6311], ["O", 0.757, 0.9747, 0.7127], ["Al", 0.5002, 0.5798, 0.3689], ["O", 0.6183, 0.2422, 0.502], ["Al", 0.686, 0.5214, 0.7451], ["O", 0.804, 0.5444, 0.4633], ["Tm", 0.7059, 0.2588, 0.7614], ["Al", 0.357, 0.8259, 0.7541], ["Al", 0.8568, 0.0988, 0.7637], ["O", 0.5701, 0.9503, 0.4294], ["Al", 0.2566, 0.4513, 0.5582], ["O", 0.2479, 0.2016, 0.826], ["Al", 0.2016, 0.2195, 0.5002], ["O", 0.6086, 0.6231, 0.4233], ["O", 0.0317, 0.4781, 0.4446], ["O", 0.501, 0.2273, 0.7548], ["O", 0.7933, 0.7141, 0.8977], ["O", 0.6489, 0.4761, 0.5499], ["Al", 0.1215, 0.6666, 0.6798], ["O", 0.3507, 0.5558, 0.3969], ["O", 0.2356, 0.7301, 0.4361], ["O", 0.3876, 0.9237, 0.5572], ["O", 0.2475, 0.2357, 0.3846], ["O", 0.7949, 0.4818, 0.7788], ["Al", 0.3888, 0.3988, 0.2651], ["O", 0.8558, 0.1101, 0.6221], ["Tm", 0.5302, 0.4649, 0.6307], ["Al", 0.1134, 0.6207, 0.489], ["O", 0.1896, 0.5551, 0.5332], ["Al", 0.9639, 0.6272, 0.7809], ["O", 0.1472, 0.2507, 0.5638], ["O", 0.9777, 0.9977, 0.8745], ["O", 0.0714, 0.3041, 0.84], ["O", 0.4711, 0.6179, 0.6752], ["O", 0.9865, 0.5026, 0.6588], ["O", 0.0755, 0.3249, 0.3499], ["Tm", 0.0757, 0.925, 0.7455], ["O", 0.391, 0.2534, 0.2411], ["Al", 0.8331, 0.4993, 0.6478], ["O", 0.3797, 0.0076, 0.2455], ["Al", 0.0759, 0.4083, 0.7779], ["O", 0.4729, 0.2674, 0.6067], ["O", 0.0603, 0.5496, 0.7919], ["O", 0.1537, 0.05, 0.2982], ["Tm", 0.1627, 0.4061, 0.4267], ["Al", 0.2113, 0.8457, 0.5708], ["O", 0.1233, 0.0293, 0.4817], ["H", 0.7822, 0.767, 0.3028], ["H", 0.4364, 0.8255, 0.2043], ["H", 0.2143, 0.6497, 0.2867], ["H", 0.4489, 0.252, 0.2134], ["H", 0.0011, 0.9901, 0.9103], ["H", 0.6046, 0.9887, 0.9114], ["H", 0.1243, 0.3593, 0.8691], ["H", 0.7014, 0.6847, 0.907]]}, "structure_after_r2scan": {"lattice_angstrom": [[11.424, 0.0, 0.0], [-5.712, 9.894, 0.0], [0.0, 0.0, 25.406]], "sites_fractional": [["W", 0.2116, 0.7152, 0.0635], ["Se", 0.8794, 0.383, 0.9988], ["Se", 0.8804, 0.3837, 0.1306], ["W", 0.3792, 0.0501, 0.0641], ["Se", 0.0448, 0.7162, 0.9982], ["Se", 0.0467, 0.716, 0.1301], ["W", 0.2124, 0.2156, 0.0639], ["Se", 0.8805, 0.8848, 0.9998], ["Se", 0.8795, 0.8824, 0.1303], ["W", 0.3801, 0.5505, 0.0633], ["Se", 0.0458, 0.2162, 0.9986], ["Se", 0.0476, 0.2175, 0.1306], ["W", 0.5475, 0.8835, 0.0632], ["Se", 0.2121, 0.5489, 0.9979], ["Se", 0.2141, 0.5503, 0.1297], ["W", 0.5463, 0.3828, 0.0643], ["Se", 0.2126, 0.0492, 0.9981], ["Se", 0.2131, 0.05, 0.1302], ["W", 0.7128, 0.7157, 0.064], ["Se", 0.3799, 0.3826, 0.998], ["Se", 0.3785, 0.3836, 0.1287], ["W", 0.8803, 0.0511, 0.0653], ["Se", 0.5475, 0.7169, 0.9974], ["Se", 0.5466, 0.7167, 0.1288], ["W", 0.7137, 0.2171, 0.065], ["Se", 0.3793, 0.8832, 0.998], ["Se", 0.379, 0.882, 0.1281], ["W", 0.8794, 0.5495, 0.0645], ["Se", 0.5471, 0.2164, 0.9987], ["Se", 0.5456, 0.2161, 0.1302], ["W", 0.0472, 0.8832, 0.0646], ["Se", 0.7125, 0.5483, 0.9987], ["Se", 0.7125, 0.5495, 0.1303], ["W", 0.0463, 0.3831, 0.0645], ["Se", 0.7156, 0.0522, 0.9991], ["Se", 0.7119, 0.049, 0.1306], ["O", 0.7475, 0.6868, 0.7203], ["O", 0.7594, 0.3653, 0.6035], ["Al", 0.6198, 0.01, 0.6981], ["Al", 0.0739, 0.1472, 0.8332], ["O", 0.5317, 0.9075, 0.6449], ["Al", 0.3187, 0.0929, 0.2805], ["O", 0.7979, 0.115, 0.5111], ["Tm", 0.4992, 0.4782, 0.4913], ["O", 0.3561, 0.0255, 0.6562], ["O", 0.948, 0.7712, 0.8089], ["Tm", 0.5687, 0.014, 0.5077], ["Al", 0.8275, 0.9621, 0.6521], ["Al", 0.8475, 0.8226, 0.8452], ["O", 0.1386, 0.9519, 0.5838], ["Al", 0.1327, 0.2009, 0.3323], ["Tm", 0.5181, 0.7421, 0.6008], ["O", 0.7082, 0.1845, 0.6846], ["O", 0.1993, 0.4799, 0.6231], ["O", 0.2512, 0.9087, 0.7629], ["O", 0.9143, 0.2726, 0.7544], ["O", 0.4637, 0.4318, 0.3293], ["Tm", 0.8438, 0.1958, 0.3295], ["O", 0.515, 0.7086, 0.3285], ["O", 0.9462, 0.3215, 0.5774], ["O", 0.9689, 0.0617, 0.3538], ["Al", 0.4087, 0.2874, 0.3712], ["O", 0.3562, 0.2344, 0.5144], ["Al", 0.786, 0.2258, 0.6184], ["O", 0.9563, 0.5401, 0.538], ["O", 0.9465, 0.3291, 0.2675], ["O", 0.7587, 0.2484, 0.3933], ["O", 0.716, 0.7936, 0.6291], ["Al", 0.611, 0.9096, 0.8281], ["Al", 0.9485, 0.1708, 0.5606], ["Al", 0.8278, 0.5892, 0.5374], ["O", 0.567, 0.9124, 0.8926], ["O", 0.1511, 0.7041, 0.6131], ["O", 0.033, 0.8904, 0.3956], ["Al", 0.4731, 0.9564, 0.2803], ["O", 0.6364, 0.0714, 0.304], ["O", 0.5284, 0.5025, 0.7689], ["O", 0.2379, 0.5791, 0.2821], ["O", 0.2814, 0.3987, 0.4918], ["Al", 0.4575, 0.2065, 0.4738], ["O", 0.8554, 0.7714, 0.3233], ["Tm", 0.8249, 0.3626, 0.4672], ["O", 0.0542, 0.1947, 0.4583], ["O", 0.4183, 0.1597, 0.3379], ["O", 0.3311, 0.3513, 0.6685], ["O", 0.2365, 0.1075, 0.7154], ["O", 0.0056, 0.7083, 0.7161], ["O", 0.4359, 0.5341, 0.5682], ["O", 0.9769, 0.0597, 0.7777], ["O", 0.4418, 0.5466, 0.2344], ["Tm", 0.5726, 0.7011, 0.748], ["Al", 0.3722, 0.0619, 0.7271], ["O", 0.6781, 0.4439, 0.6856], ["Al", 0.4637, 0.0016, 0.6165], ["O", 0.8364, 0.9148, 0.4467], ["Al", 0.833, 0.7476, 0.6598], ["Al", 0.4269, 0.6646, 0.2696], ["O", 0.7062, 0.075, 0.7995], ["O", 0.4873, 0.993, 0.7361], ["Al", 0.606, 0.2919, 0.5703], ["Al", 0.004, 0.0351, 0.4289], ["Tm", 0.8199, 0.7162, 0.4297], ["Al", 0.9999, 0.9287, 0.3321], ["O", 0.9188, 0.9958, 0.5505], ["O", 0.468, 0.7935, 0.789], ["Tm", 0.2032, 0.8964, 0.4391], ["O", 0.2081, 0.3163, 0.276], ["O", 0.6127, 0.8512, 0.5293], ["Al", 0.1104, 0.3991, 0.2865], ["O", 0.5034, 0.3356, 0.4279], ["Al", 0.2841, 0.4818, 0.6812], ["Al", 0.0129, 0.9144, 0.5356], ["O", 0.1269, 0.7844, 0.5089], ["Tm", 0.4116, 0.7667, 0.3972], ["O", 0.391, 0.891, 0.3411], ["O", 0.2131, 0.4223, 0.7446], ["O", 0.405, 0.0504, 0.447], ["Al", 0.0592, 0.5056, 0.5908], ["O", 0.8443, 0.6379, 0.6147], ["O", 0.6123, 0.1288, 0.5871], ["Al", 0.7799, 0.9495, 0.5058], ["O", 0.2618, 0.6932, 0.7106], ["O", 0.711, 0.8308, 0.8154], ["Tm", 0.3426, 0.3021, 0.7592], ["O", 0.4649, 0.8203, 0.2404], ["O", 0.9526, 0.9212, 0.6718], ["Tm", 0.5506, 0.0919, 0.3794], ["O", 0.8747, 0.7564, 0.5155], ["Tm", 0.2614, 0.1467, 0.6304], ["O", 0.7473, 0.9695, 0.713], ["Al", 0.4973, 0.5758, 0.3691], ["O", 0.6102, 0.2387, 0.5029], ["Al", 0.6801, 0.5201, 0.7457], ["O", 0.799, 0.5363, 0.4638], ["Tm", 0.6967, 0.2582, 0.7607], ["Al", 0.3489, 0.8253, 0.7548], ["Al", 0.8498, 0.0981, 0.7629], ["O", 0.5662, 0.9482, 0.4289], ["Al", 0.2492, 0.4445, 0.5588], ["O", 0.2389, 0.1999, 0.8262], ["Al", 0.1928, 0.2115, 0.501], ["O", 0.6071, 0.6182, 0.4228], ["O", 0.0267, 0.4748, 0.4448], ["O", 0.4909, 0.2249, 0.7547], ["O", 0.7855, 0.7177, 0.8995], ["O", 0.6416, 0.4724, 0.5501], ["Al", 0.1133, 0.6628, 0.6805], ["O", 0.3508, 0.5502, 0.4003], ["O", 0.2316, 0.725, 0.4362], ["O", 0.3793, 0.9167, 0.5587], ["O", 0.2403, 0.231, 0.3851], ["O", 0.7874, 0.4811, 0.781], ["Al", 0.3848, 0.396, 0.2649], ["O", 0.8471, 0.1048, 0.6217], ["Tm", 0.5269, 0.4652, 0.6321], ["Al", 0.1088, 0.6168, 0.4894], ["O", 0.1851, 0.5504, 0.5332], ["Al", 0.9569, 0.6255, 0.7819], ["O", 0.1383, 0.2425, 0.5649], ["O", 0.9677, 0.997, 0.8736], ["O", 0.0621, 0.3027, 0.8398], ["O", 0.4615, 0.614, 0.6747], ["O", 0.9799, 0.4978, 0.6593], ["O", 0.0722, 0.3211, 0.3502], ["Tm", 0.0659, 0.922, 0.745], ["O", 0.3887, 0.2512, 0.2413], ["Al", 0.8266, 0.4942, 0.6486], ["O", 0.3731, 0.0025, 0.2455], ["Al", 0.068, 0.4069, 0.7778], ["O", 0.467, 0.2667, 0.608], ["O", 0.0533, 0.5482, 0.7929], ["O", 0.1486, 0.0478, 0.298], ["Tm", 0.1581, 0.4016, 0.4274], ["Al", 0.2022, 0.8404, 0.5714], ["O", 0.1156, 0.0222, 0.4816], ["H", 0.7869, 0.7463, 0.2969], ["H", 0.4326, 0.8239, 0.2052], ["H", 0.2048, 0.6418, 0.2856], ["H", 0.4549, 0.2533, 0.2169], ["H", 0.9817, 0.9908, 0.9108], ["H", 0.5773, 0.995, 0.9064], ["H", 0.1115, 0.3574, 0.8696], ["H", 0.6932, 0.6893, 0.908]]}, "definitions": "The barrier for holes is the channel's valence edge less the insulator's, and that for electrons is the insulator's conduction edge less the channel's. By our own rule, the glass's valence edge passes over one filled level for every 20 anions, which in oxides usually puts it 0.2 to 0.7 eV under the highest, and with nitrogen can put it further. Its conduction edge passes over up to as many empty levels that are spread over fewer than ten atoms.", "run_times": ["r²SCAN and HSE06 on the channel in our DFT code, 2 runs (3 to 12 atoms): 24 to 45 s each on 16 vCPUs (AMD EPYC, Intel Xeon).", "melt, quench and vibrations of the glass with PET-MAD, 6 runs (115 atoms): 1,409 to 2,331 s each on 4 vCPUs (AMD EPYC, Intel Xeon).", "r²SCAN relaxation of the glass in our DFT code, 6 runs (115 atoms): 147 to 387 s each on 16 vCPUs (AMD EPYC).", "levels of the glass in our DFT code, once with HSE06 and twice with dielectric-dependent PBE0, 6 runs (115 atoms): 240 to 818 s each on 16 vCPUs (AMD EPYC, Intel Xeon).", "melt and quench of the film with PET-MAD, 16 runs (147 atoms): 2,008 to 3,224 s each on 4 vCPUs (AMD EPYC).", "relaxation of the sheet on the film with PET-MAD and D3, 16 runs (183 atoms): 405 to 736 s each on 4 vCPUs (AMD EPYC, Intel Xeon).", "r²SCAN+rVV10 relaxation of the stack in our DFT code, 16 runs (183 atoms): 72 to 157 s each on 16 vCPUs (AMD EPYC)."]}